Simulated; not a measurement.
{"formula": "Y5BS4", "space_group": "I4/m", "property": "Bader charges", "method": {"name": "r²SCAN, with Bader's analysis of the density", "program": "our DFT code", "known_error": "In our tests on over 100 crystals, our DFT code's and VASP's mean charges of an element differed by 0.01 e in the median, and by about 0.3 e at most, in perchlorates, where our DFT code's match a calculation with all the electrons."}, "notes": ["A Bader charge is not an oxidation state: in a salt it's usually smaller, and in an alloy it also counts how the atoms share the space.", "Our own script averages the atoms' charges, and gives any maximum of the density on a bond between two like atoms of a non-metal or metalloid to those atoms.", "Electrons between the atoms, as in an electride, count as an atom's unless the density has a maximum there."], "structure": {"cell": {"a": 8.731, "c": 5.502}, "sites": [["Y", "2a", 0, 0, 0], ["Y", "8h", 0.2199, 0.4066, 0], ["B", "2b", 0, 0, 0.5], ["S", "8h", 0.0955, 0.6972, 0]], "relaxed_in": "r²SCAN", "starting_structure": "a calculated one from the Alexandria database"}, "values": {"mean_charges_e": {"Y": 1.76, "B": -2.41, "S": -1.6}, "mean_basin_volumes_Å3": {"Y": 15.2, "B": 25.6, "S": 27.0}}, "ground_state": {"method": "r²SCAN", "program": "our DFT code", "energy_above_hull_meV_per_atom": 5, "magnetic_order": "none"}, "run_times": {"this_property": ["Our DFT code, r²SCAN single point with Bader charges (10 atoms, 384 k-points): 18 s on 4 vCPUs (AMD EPYC)."]}}